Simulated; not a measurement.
{"formula": "NiCu5Zn4", "space_group": "P4/mmm", "property": "relaxed structure and formation energy", "method": {"name": "r²SCAN", "program": "dft", "known_error": "On magnetic metals in our tests, it missed measured formation enthalpies by 0.08 eV per atom and volumes by 2% on average. Its competing phases and elements may have used any of our builds. Put on one zero, their energies agreed within 0.13 meV per atom in nine of ten, but about one magnetic run in fifty ended in another state."}, "notes": ["A learned potential took the relaxation's first steps, and DFT finished it. No distortion of lower symmetry was looked for, except any that an order of spins or orbitals brings, so the crystal may be unstable against one.", "The hull is built from a list of measured and predicted phases of these elements, in the same method. Most of those were relaxed by a learned potential and then loosely by DFT, which in a few left the potential's cell as it was.", "In our tests the cohesive energies of 22 transition metals missed by 0.4 eV per atom on average, and a compound carries its elements' errors in proportion.", "The states at the Fermi level are averaged over about 0.1 eV.", "A label such as Cu1 counts that element's sites, in the structure's order.", "The formation energy is relative to ferromagnetic fcc Ni, fcc Cu and hcp Zn.", "Our list of phases has no other structure of this formula, so none was compared."], "caution": "Some of these results are doubtful; see the notes after them.", "values": {"formation_energy_eV_per_atom": -0.07, "energy_above_hull_meV_per_atom": 55, "cohesive_energy_eV_per_atom": 3.07, "band_gap_eV": 0.0, "states_at_fermi_level_per_eV_per_atom": 0.31, "unenhanced_sommerfeld_coefficient_mJ_per_K2_per_mol_of_atoms": 0.73, "density_g_per_cm3": 8.75, "volume_Å3_per_atom": 12.1, "magnetic_order": "ferromagnetic", "kind_of_order_is_decided_in_this_method": false, "net_moment_μB_per_formula_unit": 0.25, "dimensions_of_bonding": 3, "is_polar": false, "nearest_neighbours_Å": {"Ni–Cu": 2.45, "Cu–Zn": 2.49}, "neighbours": {"Ni": "8 Cu at 2.45 Å and 2 Zn at 2.76 Å", "Cu1": "8 Zn at 2.52 Å and 6 Cu (4 at 2.90 and 2 at 2.95 Å)", "Cu2": "4 Ni at 2.45 Å, 4 Zn at 2.49 Å and 6 Cu (1 at 2.68, 4 at 2.90 and 1 at 2.92 Å)", "Cu3": "8 Zn (4 at 2.53 and 4 at 2.54 Å) and 6 Cu (4 at 2.90, 1 at 2.92 and 1 at 2.95 Å)", "Zn1": "8 Cu (4 at 2.49 and 4 at 2.54 Å), 1 Ni at 2.76 Å and 5 Zn (4 at 2.90 and 1 at 2.98 Å)", "Zn2": "8 Cu (4 at 2.52 and 4 at 2.53 Å) and 6 Zn (4 at 2.90, 1 at 2.94 and 1 at 2.98 Å)"}, "shortest_distances_of_other_pairs_Å": {"Ni–Ni": 2.9}, "lowest_mixture_of_other_formulas": [{"formula": "Cu3Zn", "space_group": "Pm-3m", "share_of_atoms": 0.526, "formation_energy_eV_per_atom": -0.076, "structure_is_by_analogy": true}, {"formula": "Cu5Zn8", "space_group": "I-43m", "share_of_atoms": 0.274, "formation_energy_eV_per_atom": -0.126, "structure_is_from": "the Materials Project"}, {"formula": "NiZn", "space_group": "P4/mmm", "share_of_atoms": 0.2, "formation_energy_eV_per_atom": -0.254, "structure_is_from": "the Materials Project"}], "energy_above_that_mixture_meV_per_atom": 55}, "structure": {"cell": {"a": 2.897, "c": 14.427}, "sites": [["Ni", "1a", 0, 0, 0], ["Cu", "1d", 0.5, 0.5, 0.5], ["Cu", "2h", 0.5, 0.5, 0.093], ["Cu", "2h", 0.5, 0.5, 0.2952], ["Zn", "2g", 0, 0, 0.1914], ["Zn", "2g", 0, 0, 0.3979]], "relaxed_in": "r²SCAN", "before_relaxation": {"source": "a calculated one from the Alexandria database", "space_group": "P4/mmm", "cell": {"a": 2.973, "c": 14.336}, "sites": [["Ni", "1a", 0, 0, 0], ["Cu", "1d", 0.5, 0.5, 0.5], ["Cu", "2h", 0.5, 0.5, 0.0931], ["Cu", "2h", 0.5, 0.5, 0.2958], ["Zn", "2g", 0, 0, 0.192], ["Zn", "2g", 0, 0, 0.3982]]}}, "notes_on_the_results": {"notes": ["The magnetic order is undecided, since the lowest states are too close to rank with confidence. DFT often gives a metal weak moments that the real one lacks, so this one's may not be real."]}, "run_times": {"relaxation_and_ground_state": ["The learned potential PET-OMat, first guess at the structure, which DFT may not use (10 atoms): 8 s on 4 vCPUs (Intel Xeon).", "r²SCAN single point, 10 runs: from 10 s (10 atoms, 288 k-points, light settings) to 59 s (20 atoms, 144 k-points, spin-polarised, light settings) on 4 vCPUs (AMD EPYC), summing to 4.5 min.", "r²SCAN single point, 6 runs (spin-polarised): from 16 s (10 atoms, 784 k-points) to 43 s (20 atoms, 144 k-points, light settings) on 16 vCPUs (AMD EPYC), summing to 2.8 min.", "r²SCAN relaxation (10 atoms, 324 k-points, 7 steps): 20 s on 4 vCPUs (AMD EPYC).", "r²SCAN single point with band energies (10 atoms, 784 k-points, bands at 198 k-points, spin-polarised): 21 s on 16 vCPUs (AMD EPYC).", "Together these used 69 vCPU-minutes."]}}